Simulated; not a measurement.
{"formula": "CaGeO3", "space_group": "C2/c", "property": "effective masses", "method": {"name": "r²SCAN without spin–orbit coupling or phonons, as the bare bands' conductivity masses, averaged over each edge's carriers at 300 K", "program": "The DFT code and BoltzTraP2 26.3.1", "known_error": "We have no test on bands as narrow as its holes', whose masses depend strongly on the functional, and whose real carriers often hop as small polarons, while in our tests the electrons' masses of 12 semiconductors were 8% off HSE06's."}, "notes": ["A carrier's mass is the harmonic mean over directions.", "The distance to the next band is the least at one k-point, among the states within 0.1 eV of the edge.", "Coordinates of k are in the reciprocal axes of the conventional cell.", "The remaining notes are on the crystal's structure and ground state.", "The gap in r²SCAN is typically 20 to 30% too narrow, by our tests."], "structure": {"cell": {"a": 10.373, "b": 9.636, "c": 5.481, "beta": 102.03}, "sites": [["Ca", "4e", 0, 0.0959, 0.25], ["Ca", "4e", 0, 0.6958, 0.25], ["Ge", "8f", 0.2107, 0.4065, 0.2691], ["O", "8f", 0.1194, 0.0997, 0.6559], ["O", "8f", 0.1278, 0.2629, 0.139], ["O", "8f", 0.1493, 0.457, 0.5432]], "relaxed_in": "r²SCAN", "starting_structure": "a calculated one from the Alexandria database"}, "values": {"electron_mass_mₑ": 0.45, "electron_masses_by_direction_mₑ": {"at 12° from c": 0.4, "at 12° from the normal to the bc plane": 0.48, "along b": 0.49}, "electron_density_of_states_mass_mₑ": 0.45, "effective_density_of_conduction_states_at_300_K_per_cm3": 7.5e+18, "conduction_bottom_at": "Γ", "distance_to_the_next_conduction_band_eV": 1.49, "hole_mass_mₑ": 3.2, "hole_masses_by_direction_mₑ": {"at 31° from a": 1.5, "along b": 5.5, "at 31° from the normal to the ab plane": 11}, "hole_density_of_states_mass_mₑ": 3.9, "effective_density_of_valence_states_at_300_K_per_cm3": 1.9e+20, "valence_top_at": "zone-boundary point k = (1, 0, 0)", "distance_to_the_next_valence_band_eV": 0.19}, "ground_state": {"method": "r²SCAN", "program": "dft", "energy_above_hull_meV_per_atom": 14, "magnetic_order": "none"}, "notes_on_the_results": {"notes": ["The remaining notes are on the crystal's structure and ground state.", "The crystal lies 14 meV per atom above another structure of this formula, one from the Materials Project in space group I4_1/a."]}, "run_times": {"this_property": ["r²SCAN single point with band energies, 5 runs (20 atoms, 40 k-points): from 9 s (bands at 67 k-points) to 27 s (bands at 320 k-points) on 16 vCPUs (AMD EPYC), summing to 1.8 min.", "BoltzTraP2, band interpolation and Boltzmann transport (20 atoms, 5 bands, 589 irreducible k-points): 5 s on 4 vCPUs (Intel Xeon).", "Together these used 28 vCPU-minutes."]}}